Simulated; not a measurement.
{"title": "Selective deposition: the packing of a layer of SiMe₂(nBu)(NMe₂) [butyl(dimethylamino)dimethylsilane] on amorphous SiO₂ with 4.1 OH per nm²", "series": [{"series": "Selective deposition: a layer of SiMe₂(nBu)(NMe₂) [butyl(dimethylamino)dimethylsilane] on each surface", "what_changes": "the surface"}, {"series": "Selective deposition: a layer of each inhibitor on amorphous SiO₂ with 4.1 OH per nm²", "what_changes": "the inhibitor"}], "layer": "a layer of SiC₆H₁₅ from SiMe₂(nBu)(NMe₂), held by Si–O bonds, in place of some of the face's H", "equation": "SiMe₂(nBu)(NMe₂) + H* → SiC₆H₁₅* + C₂H₇N", "notation": "A star marks what is bound to the surface.", "method": {"slab": "The slab was cut from a glass that the learned potential PET-MAD-S 1.6 quenched from the melt, and that r²SCAN+rVV10 relaxed to zero stress. Its lower part is held, and the cut bonds there are capped with H or OH. That potential chose which silanols to condense, and annealed the top, and r²SCAN+rVV10 then chose among several forms. For this record DFT relaxed all but the 34 held atoms of the slab's 101 (Si₂₉H₁₂O₆₀), in a periodic cell of 12.05 by 12.04 Å at 91° (1.45 nm²) that is 30 Å high.", "dft": "Plane-wave PAW DFT, with a cutoff of 540 eV (around which the plane waves fade out), the Γ point alone, Gaussian smearing of 0.01 eV and a dipole correction. Each gas is one molecule in a box, at the same cutoff. Structures were converged on r²SCAN+rVV10's own forces, nearly always to 0.04 eV/Å, and to 0.1 unless a doubt says otherwise, by our optimiser, in which a learned potential only chooses the next point. Each energy is then a single point with a search for lower electronic states, magnetic ones included. The values in HSE06-D3(BJ), optB88-vdW, rev-vdW-DF2 and ωB97M-V are such single points on r²SCAN+rVV10's structures, and not those methods' own minima or saddles.", "form": "Its form is the product of a first reaction on the clean face: exchange of its NMe₂ with the face's O–H. Our rule on r²SCAN+rVV10's rates picked it as the likeliest to last, of the forms that were calculated.", "search": "Molecules were added one at a time, from 333 starts in all, which the potential PET-MAD (PET-MAD-S 1.6, learned from r²SCAN without spin), with D3(BJ) added, relaxed and ranked. In that search each took the lowest site that was left, and the earlier ones kept theirs, though DFT may have preferred other sites at each coverage. The best were also annealed from 450 K with a second learned potential. At each listed coverage DFT took a few steps from the best few of each search, and relaxed the lowest. A lower packing may exist."}, "known_errors": ["This method's transition states missed our check against measurements: r²SCAN+rVV10 put 18 of 19, mostly of small molecules on silicon and metals, lower against the gas than experiments do, and was off by 0.38 eV on average (76% of their mean size, or 3.7 decades in a rate at 250 °C), and rev-vdW-DF2 by 0.30 eV (59%). A second check judged r²SCAN+rVV10's mean errors by pass marks that we fixed beforehand. Its measurements are mostly of small molecules, and its desorptions mostly of weakly bound ones, near 200 K. The 55 free-energy barriers to desorption from metals were 22% off, mostly too high, which passes, but is no better than guessing one value for all (rev-vdW-DF2 was 30% off, mostly too low, and misses). Without Au and Ag r²SCAN+rVV10's error is 32%, which would miss. The 31 on bare oxides and graphite were 18% off, which passes (rev-vdW-DF2 was 29% off, and misses). The 20 prefactors of desorption were 1.5 decades off, mostly too high, which only just passes, but is no better than guessing one value for all. The 16 free-energy barriers to a first reaction on metals were 26% off, mostly too low, which misses (rev-vdW-DF2 was 26% off, mostly too low, and misses). The 14 free-energy barriers to a layer's decomposition on metals were 51% off, mostly too high, which misses, and is no better than guessing one value for all (rev-vdW-DF2 was 50% off, and misses). The worst was four times too high, in a perfect layer that left its fragments no free site, and 3 more layers gave no value. The 10 chances that a precursor reacts at a collision were 4.2 decades off, too high in 8, which misses, and is no better than guessing one value for all (rev-vdW-DF2 was 4.0 decades off, too high in 8, and misses). About half of those references are our estimates from the dose that saturates a face, whereas the calculation is for its best site. The 12 chances that H₂ or CH₄ reacts at a collision with a metal were 1.6 decades off, too high in 12, which passes (rev-vdW-DF2 was 1.0 decades off, too high in 10, and passes). The 43 full layers' densities were 27% off, which misses. On metals the outcome was right for 42 of 43 molecules that react on heating, and 18 of 27 that leave whole, which misses. Another 5 of its slowest cases hadn't ended. No rate was checked for a precursor of Mo, Ru or Hf, on a native oxide, or for any precursor on a layer.", "Of 30 random early layers that were searched again, twice as hard and from another seed, 28 (nine on conductors) were compared in r²SCAN+rVV10, as the other two had since been given another form. The full layer's count changed in 10 (36%), by one molecule in seven and by two in three, so its density is rough. At the same coverage the mean energy of adding moved by 0.05 eV on average (4% of its mean size), either way. The first molecule's moved by over 0.1 eV in five, and by 0.69 eV (32%) at most.", "This is one patch of 1.5 nm² of one glass, whose sites differ from each other and from other patches'. It has strained small rings, and hollows about 5 Å deep.", "Every molecule takes one form, that of the first on the clean face, and counts only if it lies about as close to the face as that. Later reactions, such as further bonds to the face or cross-links, are left out, as are the barriers to adding each molecule. The cell holds a whole number of molecules, so the density comes in steps of 0.69 per nm². A real layer has disorder and gaps that so small a cell can't show.", "Energies are electronic ones, extrapolated to no smearing, with no zero-point, thermal or entropy terms and no spin–orbit coupling. They hold for this slab and coverage, and the slab's size wasn't varied for this case.", "These are calculated steps on ideal slabs, and no forecast of whether or where a film grows, even where the methods agree. A rule that we built on such steps called 22 of 50 published cases of selective deposition rightly (44%), where always saying “no selectivity” gets 25.", "The SiO₂ slab isn't in its lowest form. The values here count from the slab as it was prepared, unless they say otherwise."], "coverages": {"about": "An energy of adding is the equation's, for each molecule that was added since the row before, and is negative where that is favourable. Heights are those of each molecule's top atom above the clean face's four highest heavy atoms. The hidden share and the widest opening (a circle's diameter) are of the molecules' van der Waals spheres, seen from straight above. The spacing is the mean distance to the nearest molecule's foot. Charges are Bader's, for each molecule's largest fragment. All but the energies are r²SCAN+rVV10's.", "in_order": [{"molecules": 0, "per_nm2": 0.0, "protons_on_the_face": {"O–H": 6}, "dipole_e_Å": -0.49, "levels_from_the_vacuum_eV": {"highest_filled": -8.16, "lowest_empty": -1.93}}, {"molecules": 1, "per_nm2": 0.7, "energy_of_adding_eV": {"r²SCAN+rVV10": -1.31, "rev-vdW-DF2": -1.19, "optB88-vdW": -1.46, "HSE06-D3(BJ)": -1.39, "ωB97M-V": -1.35}, "bonds_to_the_face": {"Si–O": {"for_each_molecule": 1.0, "mean_Å": 1.68}}, "heights_Å": [3.3], "spacing_Å": 12.0, "hidden_share": 0.31, "widest_opening_Å": 8.2, "charge_e": 0.89, "protons_on_the_face": {"O–H": 5}, "dipole_e_Å": -0.27, "levels_from_the_vacuum_eV": {"highest_filled": -7.1, "lowest_empty": -1.6}}, {"molecules": 2, "per_nm2": 1.4, "bonds_to_the_face": {"Si–O": {"for_each_molecule": 1.0, "mean_Å": 1.68}}, "heights_Å": [3.5, 3.7], "spacing_Å": 5.3, "hidden_share": 0.64, "widest_opening_Å": 4.4, "charge_e": 0.88, "protons_on_the_face": {"O–H": 4}, "dipole_e_Å": -0.19, "levels_from_the_vacuum_eV": {"highest_filled": -6.7, "lowest_empty": -1.51}}, {"molecules": 3, "per_nm2": 2.1, "is": "the full layer", "bonds_to_the_face": {"Si–O": {"for_each_molecule": 1.0, "mean_Å": 1.68}}, "heights_Å": [3.7, 3.7, 5.5], "spacing_Å": 5.6, "hidden_share": 0.86, "widest_opening_Å": 1.8, "charge_e": 0.87, "protons_on_the_face": {"O–H": 3}, "dipole_e_Å": -0.01, "levels_from_the_vacuum_eV": {"highest_filled": -6.6, "lowest_empty": -1.29}}, {"molecules": 4, "per_nm2": 2.8, "is": "one more than the full layer", "bonds_to_the_face": {"Si–O": {"for_each_molecule": 1.0, "mean_Å": 1.67}}, "heights_Å": [3.8, 4.2, 6.3, 6.9], "spacing_Å": 4.9, "hidden_share": 0.95, "widest_opening_Å": 1.7, "charge_e": 0.87, "protons_on_the_face": {"O–H": 2}, "dipole_e_Å": 0.08, "levels_from_the_vacuum_eV": {"highest_filled": -6.49, "lowest_empty": -1.16}}]}, "full_layer": {"criterion": "By our own criterion the layer is full once further molecules would each gain over 0.6 eV less than the first, on average. That includes 0.1 eV, as its first molecule lies deeper than in the separate calculation on the clean face. The rest is the least limit that we use.", "molecules": 3, "per_nm2": 2.1, "count_by_each_method_among_the_listed_coverages": {"r²SCAN+rVV10": 3, "rev-vdW-DF2": 3, "optB88-vdW": 3, "HSE06-D3(BJ)": 3, "ωB97M-V": 4}}, "values": [{"quantity": "the energy of adding the first molecule", "eV": {"r²SCAN+rVV10": -1.31, "rev-vdW-DF2": -1.19, "optB88-vdW": -1.46, "HSE06-D3(BJ)": -1.39, "ωB97M-V": -1.35}, "agreement": "The slab's 5 methods with dispersion agree on the sign, and span 0.27 eV, or 21% of r²SCAN+rVV10's value."}, {"quantity": "the mean energy of adding a molecule, up to the full layer", "eV": {"r²SCAN+rVV10": -1.22, "rev-vdW-DF2": -1.12, "optB88-vdW": -1.41, "HSE06-D3(BJ)": -1.29, "ωB97M-V": -1.3}, "agreement": "The slab's 5 methods with dispersion agree on the sign, and span 0.29 eV, or 24% of r²SCAN+rVV10's value."}], "structure": {"about": "The full layer as r²SCAN+rVV10 relaxed it, in Å, without the hydrogens on carbon. The vacuum lies along +z.", "cell_in_the_plane": [[12.05, 0.0], [-0.18, 12.04]], "molecules": ["Si 12.25 5.12 17.39; C 10.83 4.77 18.53; C 13.22 6.61 17.96; C 16.23 3.32 14.41; C 15.17 2.89 15.41; C 14.48 4.08 16.08; C 13.38 3.68 17.06", "Si 11.18 -0.12 17.24; C 9.85 -1.42 17.13; C 10.77 1.12 18.57; C 16.55 -0.01 18.11; C 15.31 -0.88 18.04; C 14.07 -0.11 17.58; C 12.81 -0.97 17.56", "Si 6.36 6.46 16.63; C 5.01 7.20 15.60; C 7.35 7.79 17.47; C 7.46 2.95 20.55; C 6.40 3.42 19.57; C 6.81 4.67 18.82; C 5.74 5.17 17.84"], "atoms_of_the_face_that_they_are_bonded_to": "O 11.24 0.73 15.80; O 7.40 5.60 15.62; O 11.56 5.43 15.89"}, "run_times": ["search for a layer's packing with the learned potential PET-MAD and D3(BJ), 5 runs (123 to 211 atoms): 445 to 965 s each on 32 vCPUs (AMD EPYC, Intel Xeon).", "r²SCAN+rVV10 relaxation, with the learned potential PET-MAD choosing the steps, 3 runs (101 to 143 atoms): 21 to 151 s each on 16 vCPUs (AMD EPYC).", "r²SCAN+rVV10 single point, with a search for lower electronic states, 7 runs (101 to 185 atoms): 52 to 192 s each on 16 vCPUs (AMD EPYC, Intel Xeon).", "anneals by molecular dynamics, and relaxations with a learned potential, and not DFT, 4 runs (122 to 185 atoms): 123 to 204 s each on one shared H100.", "r²SCAN+rVV10 start of a relaxation, with the learned potential PET-MAD choosing the steps, 20 runs (122 to 185 atoms): 43 to 304 s each on 16 vCPUs (AMD EPYC, Intel Xeon).", "r²SCAN+rVV10 relaxation of a molecule in the DFT code, with the learned potential PET-MAD choosing the steps (31 atoms): 53 s on 16 vCPUs (Intel Xeon).", "r²SCAN+rVV10 single point of a molecule in the DFT code, with a search for lower electronic states (31 atoms): 72 s on 16 vCPUs (Intel Xeon).", "r²SCAN+rVV10 relaxation of a molecule in the DFT code, with the learned potential PET-MAD choosing the steps (10 atoms): 21 s on 8 vCPUs (AMD EPYC).", "r²SCAN+rVV10 single point of a molecule in the DFT code, with a search for lower electronic states (10 atoms): 31 s on 8 vCPUs (AMD EPYC).", "search for a layer's weakest molecule with the learned potential PET-MAD and D3(BJ) (167 atoms): 91 s on 16 vCPUs (AMD EPYC).", "rev-vdW-DF2 single point, with a search for lower electronic states, 6 runs (101 to 185 atoms): 34 to 128 s each on 16 vCPUs (AMD EPYC, Intel Xeon).", "optB88-vdW single point, with a search for lower electronic states, 6 runs (101 to 185 atoms): 43 to 243 s each on 16 vCPUs (AMD EPYC, Intel Xeon).", "HSE06-D3(BJ) single point, with a search for lower electronic states (101 atoms): 19 s on one H200.", "ωB97M-V single point, with a search for lower electronic states (101 atoms): 29 s on one H200.", "HSE06-D3(BJ) single point, with a search for lower electronic states, 5 runs (122 to 185 atoms): 202 to 844 s each on 16 vCPUs (AMD EPYC, Intel Xeon).", "ωB97M-V single point, with a search for lower electronic states, 5 runs (122 to 185 atoms): 480 to 2,294 s each on 16 vCPUs (AMD EPYC, Intel Xeon).", "rev-vdW-DF2 single point of a molecule in the DFT code, with a search for lower electronic states (31 atoms): 68 s on 16 vCPUs (Intel Xeon).", "optB88-vdW single point of a molecule in the DFT code, with a search for lower electronic states (31 atoms): 26 s on 16 vCPUs (AMD EPYC).", "HSE06-D3(BJ) single point of a molecule in the DFT code, with a search for lower electronic states (31 atoms): 46 s on 16 vCPUs (AMD EPYC).", "ωB97M-V single point of a molecule in the DFT code, with a search for lower electronic states (31 atoms): 77 s on 16 vCPUs (AMD EPYC).", "rev-vdW-DF2 single point of a molecule in the DFT code, with a search for lower electronic states (10 atoms): 134 s on 8 vCPUs (Intel Xeon).", "optB88-vdW single point of a molecule in the DFT code, with a search for lower electronic states (10 atoms): 131 s on 8 vCPUs (Intel Xeon).", "HSE06-D3(BJ) single point of a molecule in the DFT code, with a search for lower electronic states (10 atoms): 124 s on 8 vCPUs (Intel Xeon).", "ωB97M-V single point of a molecule in the DFT code, with a search for lower electronic states (10 atoms): 210 s on 8 vCPUs (Intel Xeon)."]}